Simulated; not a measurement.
{"formula": "La2Rh3IrAs4", "space_group": "P-4m2", "property": "orbital make-up of the electronic states", "method": {"name": "r²SCAN, with Löwdin's projections of the states", "program": "our DFT code", "known_error": "In our tests on 61 crystals, our DFT code and VASP agreed within 0.05 eV on a centre and 1 point on a share nine times in ten, but another choice of orbitals often changes a share by 10 to 60% of itself, and typically moves a centre by 0.1 eV, or by 0.3 for an early metal's d and 0.7 for a metal's p."}, "notes": ["Our DFT code projects the states on free atoms' orbitals, made orthogonal by Löwdin's method, and our own script averages over energy, so counts and shares are approximate.", "A shell's centre is the mean energy of the middle 80% of its filled states, over all its element's atoms, and its marks are the means around their 10% and 90% points. Its count includes its share of the bonds, so a formally empty shell has one too.", "Energies are from the Fermi level, and states are counted down to −12 eV, or −17 for La 5d, As 4s and As 4p. A shell may have gaps between its marks, so its centre is a mean and needn't be a level. Weight in a distant band can pull a mark far out, and the centre too.", "Densities of states are of both spins, and are converged to about 5%, except beside narrow peaks and in dips. Those at the Fermi level are averaged over about 0.1 eV, so beside a steep edge they take in its tail.", "The rest of the states lies in shells that aren't named, such as most elements' outer s, or in no orbital, as between the atoms. Most metals' empty p shells aren't projected on, so their neighbours' counts and shares take in part of that weight.", "The d shell of La is wide enough to take in part of the neighbours' states, so its weight in the filled states and at the Fermi level can be too high.", "The f shell of La is empty in the free atom, so its count is mixed in from other states, and its weight in the filled states and at the Fermi level depends much on the projection.", "These states are calculated without spin–orbit coupling, which would split Ir 5d."], "caution": "The crystal's structure or ground state is in some doubt; see the notes after the results.", "structure": {"cell": {"a": 4.33, "c": 9.918}, "sites": [["La", "2g", 0, 0.5, 0.2554], ["Rh", "1a", 0, 0, 0], ["Rh", "2g", 0, 0.5, 0.6163], ["Ir", "1b", 0.5, 0.5, 0], ["As", "1c", 0.5, 0.5, 0.5], ["As", "1d", 0, 0, 0.5], ["As", "2g", 0, 0.5, 0.8646]], "relaxed_in": "r²SCAN", "starting_structure": "a calculated one from the Alexandria database"}, "values": {"filled_shells": {"La 5d": {"electrons_per_atom": 2.2, "centre_eV": -2.83, "lower_mark_eV": null, "upper_mark_eV": -0.4}, "La 4f": {"electrons_per_atom": 0.2, "centre_eV": -1.97, "lower_mark_eV": -5.1, "upper_mark_eV": -0.2}, "Rh 4d": {"electrons_per_atom": 8.2, "centre_eV": -2.99, "lower_mark_eV": -5.3, "upper_mark_eV": -1.2}, "Ir 5d": {"electrons_per_atom": 7.9, "centre_eV": -3.04, "lower_mark_eV": -5.3, "upper_mark_eV": -1.2}, "As 4s": {"electrons_per_atom": 1.5, "centre_eV": -11.99, "lower_mark_eV": -12.8, "upper_mark_eV": -6.9}, "As 4p": {"electrons_per_atom": 3.4, "centre_eV": -4.39, "lower_mark_eV": -6.3, "upper_mark_eV": -1.1}}, "states_at_the_fermi_level_per_eV_per_atom": 0.54, "mean_states_per_eV_per_atom_in_ranges_from_the_fermi_level": {"−1.5 to 0 eV": 0.57, "−0.3 to 0 eV": 0.55, "0 to 0.3 eV": 0.54, "0 to 1.5 eV": 0.42}, "shares_at_the_fermi_level_percent": {"Rh 4d": 30, "As 4p": 23, "La 5d": 20, "Ir 5d": 15, "La 4f": 4, "As 4s": 3, "the rest": 6}, "states_at_the_fermi_level_per_eV_per_atom_of_its_element": {"La 5d": 0.53, "La 4f": 0.11, "Rh 4d": 0.53, "Ir 5d": 0.82, "As 4s": 0.038, "As 4p": 0.31}}, "ground_state": {"method": "r²SCAN", "program": "our DFT code", "energy_above_hull_meV_per_atom": 18, "magnetic_order": "ferromagnetic", "kind_of_order_is_decided_in_this_method": false}, "notes_on_the_results": {"notes": ["Part of La 5d lies far down, among the s bands, which pull its lower mark down to −9.0 eV, so that isn't given as a value.", "Within 1.5 eV of the Fermi level the density of states, per eV and atom and averaged over about 0.1 eV, is highest (0.83) at the lower end of that range. Within 1.5 eV of the Fermi level it is lowest (0.35) at +1.45 eV.", "The remaining notes are on the crystal's structure and ground state.", "The magnetic order is undecided, since the lowest states are too close to rank with confidence. DFT often gives a metal weak moments that the real one lacks, so this one's may not be real."]}, "run_times": {"this_property": ["Our DFT code, r²SCAN single point with density of states (10 atoms, 256 k-points, 1,575-point k-mesh for the density of states, spin-polarised): 98 s on 16 vCPUs (Intel Xeon)."]}}